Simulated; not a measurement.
{"material": "bilayer VPS₄", "family": "van der Waals bilayers", "design": {"layer": "VPS4"}, "joint": "bilayer VPS₄", "method": "Two layers in vacuum, at 0 K, with their atoms and lattice relaxed in r²SCAN+rVV10 (PAW, 500 eV, and 700 eV for the lattice). They are also pressed up to 1.2 Å closer and relaxed again, and the lower minimum is kept. Stiffnesses are those between the layers' centres of mass, with each plane of atoms free to move as a whole, and that for shear is the mean of two directions. The parted layers keep the joint's lattice. Where a crystal has two unlike gaps that alternate, only one is calculated. Band gaps are found on a k-mesh, where any spin–orbit shift is r²SCAN's, and any shift to HSE06 is interpolated from a mesh that may be coarser. Energies and forces have no spin–orbit coupling or dipole correction. No other stacking, magnetic order or charge-density wave is sought.", "check_against_measurements": {"summary": "Against the shear modes of few-layer graphene, hBN and 18 stacks of chalcogenides, measured by Raman scattering or pump and probe, the mean shear stiffness was 38% off in a change between two of them, and it met the check's bar only without Bi₂Te₃ (Zhao et al., 2014), which had been set aside beforehand. It was too low in every case, and by 26 to 62% in the tellurides, among them MnBi₂Te₄ (Bartram et al., 2022), the only magnet or ternary, and one crystal's softer direction was threefold off (Froehlicher et al., 2017). Against breathing modes the normal stiffness was too low in 17 of 20 crystals, and most of its error is from Bi₂Te₃ and MnBi₂Te₄, whose measurements others contradict. The gap was 0.15 Å wider on average than 26 bulk crystals' (Crystallography Open Database), or 0.08 Å without the four whose outermost atoms are pnictogens. The work of separation missed its bar, and at 0.19 J/m² off in a change did no better than predicting none.", "properties": {"shear stiffness": {"bar": "met", "least_change_taken_as_resolved": "40%"}, "normal stiffness": {"bar": "missed, with an error in a change of 76% on all 20 crystals, against a bar of 28%, and 104% for predicting no change", "least_change_taken_as_resolved": "80%"}, "gap between the layers": {"bar": "missed, with an error in a change of 0.33 Å, against a bar of 0.15, and 0.64 for predicting no change", "least_change_taken_as_resolved": "0.35 Å"}}, "failed": {"work of separation": "an error in a change of 0.19 J/m², against a bar of 0.10 and 0.19 for predicting no change"}}, "start": "The layers began as they lie in a library's structure of the crystal, which a learned potential had relaxed. The library doesn't list that structure as measured. Their gap began at 2.92 Å. Once relaxed, they were pressed 1.2 Å closer and relaxed again, which led to the same energy, within 0.002 J/m².", "spins": "The spins began parallel. The cell's moment is 8.00 μB.", "k_mesh": [10, 9], "values": {"normal_stiffness_GPa_per_nm": 45.0, "breathing_mode_per_cm": 38.0, "breathing_mode_share_of_rigid_motion": 0.99, "shear_stiffness_GPa_per_nm": 17.2, "shear_modes_per_cm": [18.7, 27.6], "gap_between_outermost_nuclei_angstrom": 2.457, "nearest_atoms": "S–S", "nearest_distance_angstrom": 3.62, "work_of_separation_J_per_m2": 0.25, "rigid_pull_angstrom_and_J_per_m2": [[-0.3585, 0.0448], [-0.1785, 0.0093], [0.0015, 0.0], [0.1815, 0.0067], [0.3615, 0.0223], [0.5415, 0.0422], [0.7215, 0.0635], [0.9015, 0.0844], [1.0815, 0.1039]], "one_layer_as_it_lies_in_the_joint": {"method": "HSE06 without spin–orbit coupling", "band_gap_eV": 1.88}, "bilayer": {"method": "HSE06 without spin–orbit coupling", "band_gap_eV": 1.82}}, "structure_before_relaxing": {"lattice_angstrom": [[6.5992, 0.0, 0.0], [-4.1187, 6.1153, 0.0], [0.0, 0.0, 25.92]], "symbols": ["V", "S", "S", "V", "P", "S", "P", "S", "S", "S", "S", "S", "V", "S", "S", "V", "P", "S", "P", "S", "S", "S", "S", "S"], "positions_angstrom": [[-3.088, 4.585, 9.611], [-1.778, 5.282, 11.501], [3.352, 2.258, 10.482], [-1.031, 1.53, 9.611], [-0.208, 4.304, 10.654], [0.939, 0.632, 8.424], [2.689, 1.811, 8.567], [1.542, 5.483, 10.797], [-0.872, 3.857, 8.74], [2.373, 3.633, 7.72], [0.108, 2.483, 11.501], [4.258, 0.833, 7.72], [-2.904, 4.709, 16.309], [-1.593, 5.406, 18.2], [3.537, 2.382, 17.18], [-0.846, 1.654, 16.309], [-0.024, 4.429, 17.353], [1.123, 0.756, 15.123], [2.873, 1.935, 15.266], [1.726, 5.607, 17.496], [-0.687, 3.982, 15.438], [2.557, 3.757, 14.419], [0.292, 2.607, 18.2], [4.442, 0.958, 14.419]], "layer": [0, 0, 0, 0, 0, 0, 0, 0, 0, 0, 0, 0, 1, 1, 1, 1, 1, 1, 1, 1, 1, 1, 1, 1]}, "structure": {"lattice_angstrom": [[6.5993, -0.0728, 0.0], [-4.1866, 6.1067, 0.0], [0.0, 0.0, 25.92]], "symbols": ["V", "S", "S", "V", "P", "S", "P", "S", "S", "S", "S", "S", "V", "S", "S", "V", "P", "S", "P", "S", "S", "S", "S", "S"], "positions_angstrom": [[-3.058, 4.588, 9.886], [-1.805, 5.241, 11.731], [3.345, 2.166, 10.698], [-1.078, 1.498, 9.793], [-0.213, 4.248, 10.895], [0.965, 0.586, 8.619], [2.679, 1.769, 8.784], [1.503, 5.431, 11.06], [-0.882, 3.85, 8.983], [2.337, 3.556, 7.946], [0.13, 2.457, 11.726], [4.269, 0.771, 7.948], [-2.926, 4.73, 16.125], [-1.673, 5.384, 17.971], [3.478, 2.305, 16.935], [-0.945, 1.64, 16.032], [-0.083, 4.386, 17.135], [1.092, 0.724, 14.858], [2.808, 1.907, 15.024], [1.631, 5.569, 17.299], [-0.749, 3.989, 15.22], [2.466, 3.698, 14.193], [0.259, 2.599, 17.972], [4.401, 0.914, 14.188]], "layer": [0, 0, 0, 0, 0, 0, 0, 0, 0, 0, 0, 0, 1, 1, 1, 1, 1, 1, 1, 1, 1, 1, 1, 1]}, "run_times": ["r²SCAN+rVV10 relaxation of the lattice in the DFT code, 2 runs (24 atoms): 1,238 to 2,258 s each on 16 vCPUs (AMD EPYC).", "r²SCAN+rVV10 relaxation, 3 runs (12 to 24 atoms): 86 to 200 s each on 16 vCPUs (AMD EPYC).", "r²SCAN+rVV10 single points, 114 runs (24 atoms): 58 to 595 s each on 16 vCPUs (AMD EPYC, Intel Xeon).", "r²SCAN+rVV10 band edges, 4 runs (12 to 24 atoms): 50 to 227 s each on 16 vCPUs (AMD EPYC).", "HSE06 band edges, 2 runs (12 to 24 atoms): 458 to 1,527 s each on 16 vCPUs (Intel Xeon)."]}